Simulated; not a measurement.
{"formula": "Hf2Ti3Bi2", "space_group": "C2/m", "property": "Bader charges", "method": {"name": "r²SCAN, with Bader's analysis of the density", "program": "our DFT code", "known_error": "In our tests on over 100 crystals, our DFT code's and VASP's mean charges of an element differed by 0.01 e in the median, and by about 0.3 e at most, in perchlorates, where our DFT code's match a calculation with all the electrons."}, "notes": ["Sites are numbered by element in the order of the structure's list, and are given only where an element's atoms differ by 0.05 e or more.", "A Bader charge is not an oxidation state: in a salt it's usually smaller, and in an alloy it also counts how the atoms share the space.", "Our own script averages the atoms' charges, and gives any maximum of the density on a bond between two like atoms of a non-metal or metalloid to those atoms.", "Electrons between the atoms, as in an electride, count as an atom's unless the density has a maximum there.", "The values leave out spin–orbit coupling.", "The remaining notes are on the crystal's structure and ground state.", "r²SCAN can give a metal moments that are too large, or that the real one lacks, and can choose the wrong order."], "caution": "The crystal's structure or ground state is in some doubt; see the notes after the results.", "structure": {"cell": {"a": 10.773, "b": 3.892, "c": 7.467, "beta": 107.07}, "sites": [["Hf", "4i", 0.4158, 0, 0.2748], ["Ti", "2a", 0, 0, 0], ["Ti", "4i", 0.126, 0, 0.439], ["Bi", "4i", 0.313, 0, 0.8162]], "relaxed_in": "r²SCAN", "starting_structure": "a calculated one from the Alexandria database"}, "values": {"mean_charges_e": {"Hf": 0.44, "Ti": 0.69, "Bi": -1.47}, "charges_of_unlike_sites_e": {"Ti1": 0.8, "Ti2": 0.63}, "mean_basin_volumes_Å3": {"Hf": 21.2, "Ti": 14.7, "Bi": 31.5}}, "ground_state": {"method": "r²SCAN", "program": "our DFT code", "energy_above_hull_meV_per_atom": 20, "magnetic_order": "antiferromagnetic"}, "notes_on_the_results": {"notes": ["The remaining notes are on the crystal's structure and ground state.", "In its magnetic order, a distortion shifts atoms by up to 0.02 Å, which is averaged out in the structure that is given."]}, "run_times": {"this_property": ["Our DFT code, r²SCAN single point with Bader charges (14 atoms, 336 k-points, spin-polarised): 1.8 min on 16 vCPUs (AMD EPYC)."]}}